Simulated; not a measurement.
{"formula": "Mn3FeNb8O24", "space_group": "P2", "property": "Bader charges", "method": {"name": "r²SCAN+U (U = 1.7 eV on Mn and 2.5 eV on Fe), with Bader's analysis of the density", "program": "our DFT code", "known_error": "In our tests on over 100 crystals, our DFT code's and VASP's mean charges of an element differed by 0.01 e in the median, and by about 0.3 e at most, in perchlorates, where our DFT code's match a calculation with all the electrons."}, "notes": ["Sites are numbered by element in the order of the structure's list, and are given only where an element's atoms differ by 0.05 e or more.", "A Bader charge is not an oxidation state: in a salt it's usually smaller, and in an alloy it also counts how the atoms share the space.", "Our own script averages the atoms' charges, and gives any maximum of the density on a bond between two like atoms of a non-metal or metalloid to those atoms.", "The remaining notes are on the crystal's structure and ground state.", "In our tests on oxides, the gap in r²SCAN with a U missed measured ones by 0.5 eV on average, and was about as often too wide as too narrow.", "r²SCAN+U can choose the wrong magnetic order, or give one to a crystal that really has none."], "caution": "The crystal's structure or ground state is in some doubt; see the notes after the results.", "structure": {"cell": {"a": 5.072, "b": 5.781, "c": 14.413, "beta": 90.27}, "sites": [["Mn", "1a", 0, 0, 0], ["Mn", "1b", 0, 0.4931, 0.5], ["Mn", "1c", 0.5, 0.6436, 0], ["Fe", "1d", 0.5, 0.1491, 0.5], ["Nb", "2e", 0.0032, 0.0027, 0.6604], ["Nb", "2e", 0.0065, 0.5037, 0.8374], ["Nb", "2e", 0.4955, 0.6388, 0.3392], ["Nb", "2e", 0.4939, 0.1388, 0.163], ["O", "2e", 0.1535, 0.7052, 0.918], ["O", "2e", 0.1555, 0.2024, 0.5812], ["O", "2e", 0.1671, 0.1937, 0.2456], ["O", "2e", 0.1674, 0.6943, 0.2569], ["O", "2e", 0.1836, 0.7201, 0.5979], ["O", "2e", 0.1882, 0.2226, 0.9008], ["O", "2e", 0.3115, 0.421, 0.0992], ["O", "2e", 0.3183, 0.9212, 0.4036], ["O", "2e", 0.3324, 0.9481, 0.7437], ["O", "2e", 0.3335, 0.4492, 0.7548], ["O", "2e", 0.3462, 0.9382, 0.0821], ["O", "2e", 0.3508, 0.435, 0.4195]], "relaxed_in": "r²SCAN+U (U = 1.7 eV on Mn and 2.5 eV on Fe)", "starting_structure": "a calculated one from the Materials Project"}, "values": {"mean_charges_e": {"Mn": 1.63, "Fe": 1.57, "Nb": 2.84, "O": -1.22}, "charges_of_unlike_sites_e": {"O1": -1.17, "O2": -1.15, "O3": -1.26, "O4": -1.26, "O5": -1.23, "O6": -1.23, "O7": -1.23, "O8": -1.22, "O9": -1.25, "O10": -1.25, "O11": -1.17, "O12": -1.17}, "mean_basin_volumes_Å3": {"Mn": 9.7, "Fe": 9.5, "Nb": 9.3, "O": 12.9}}, "ground_state": {"method": "r²SCAN+U", "program": "our DFT code", "energy_above_hull_meV_per_atom": 1, "magnetic_order": "ferrimagnetic", "kind_of_order_is_decided_in_this_method": false}, "notes_on_the_results": {"notes": ["The remaining notes are on the crystal's structure and ground state.", "The magnetic order is undecided, since the lowest states are too close to rank with confidence.", "The gap depends on the order: in r²SCAN+U and on the same k-points, another state, with opposed spins and no net moment, has a gap that is 0.05 eV wider."]}, "run_times": {"this_property": ["Our DFT code, r²SCAN+U single point with Bader charges (36 atoms, 96 k-points, spin-polarised): 2.1 min on 16 vCPUs (AMD EPYC)."]}}